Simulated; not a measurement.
{"material": "amorphous SiO₂/largely crystalline HfO₂ with an oxide layer of In, at 3.6×10¹⁴ cations/cm²", "family": "thinner and thicker dipole layers between amorphous silica and largely crystalline hafnia", "design": {"dopant": "In", "codopant": null, "share": 50, "cations": 4}, "added_cations_1e14_per_cm2": {"In": 3.63}, "method": "Learned potentials made this structure. NEP89 quenched the two films, and PET-MAD relaxed them, and then, with every mass set to 25 u, melted the middle of the stack at 5000 K, held it at 3200 K for 4.5 ps, cooled it to 1400 K in 9 ps and then to 100 K, and relaxed it. r²SCAN at 500 eV (PAW, Γ point, dipole correction) then relaxed it for up to 12 steps, towards 0.12 eV/Å. Atoms tagged 0 stayed where the potentials put them, and those tagged 2 moved as one body. The undoped stacks' and crystalline oxides' values were calculated beforehand in the DFT code, with the same PAW files. A threshold shift is the vacuum step of a blank, which is the same stack with a layer of HfO₂, less this stack's. The blank's layer has as many cations as this one. What HSE06 adds to the blank is taken from a blank with eight. No cell was tested for whether bonds still join the silica to the hafnia.", "check_against_measurements": "At this dose the method failed its check. With La, Al and Y, mean shifts from the blank were 0.165 V off, where predicting no shift gives 0.166, though the three came out in the measured order. From the stack with no layer, which wasn't the check's zero, they were 0.05 V off. The measured values were interpolated or scaled from other doses, and the other elements and quantities are unchecked at this one. No measured shift was compared for In.", "limits": "There is no silicon channel, gate metal or fixed charge, and the layer was put at the interface by hand. The potentials have no explicit long-range electrostatics. PET-MAD's energies favour large dipoles more than r²SCAN's do, so it probably exaggerates differences between layers. The slab's free faces can set its gap. The melt's height is fixed by an assumed volume for each oxide, which the added thickness mostly repeats.", "note": "This is one small glass. Its step scatters from glass to glass by 0.6 to 1.2 V, depending on the layer, so only the mean of many is a prediction. A state's shares are as the DFT code divides it among the atoms, and another division would give other shares.", "zero_of_the_shifts": "The blank only adds HfO₂ to HfO₂, which should shift nothing, yet its vacuum step lies 0.21 ± 0.05 V from that of the stack with no layer, for an unknown cause. So the zero of these shifts is unsure by about that much, and those from the blank were mostly more negative than the measured ones. This layer's mean shift is negative from the blank and positive from the stack with no layer, so the calculation doesn't show which way it moves a threshold.", "threshold_shift_of_all_cells_V": {"mean": -0.152, "standard_error": 0.062, "cells": 127, "mean_from_the_stack_with_no_layer": 0.06}, "r2SCAN": {"vacuum_step_hafnia_less_silica_eV": -1.426, "slab_gap_eV": 3.691, "highest_filled_state_shares": {"O": 0.96, "Si": 0.0, "Hf": 0.04, "In": 0.0}, "lowest_empty_state_shares": {"O": 0.54, "Si": 0.02, "Hf": 0.14, "In": 0.3}, "threshold_shift_V": -0.002, "largest_force_left_eV_per_angstrom": 0.105, "dopants": {"In": {"effective_coordination_number": 5.05, "oxygen_bond_angstrom": 2.165, "share_of_its_oxygens_on_Si": 0.21, "share_of_its_oxygens_on_Hf": 0.84}}, "Si_O_Si_bridges": 44, "oxygens_on_one_Si": 8, "O_O_bonds": 0}, "structure_from_the_learned_potentials": {"cell_angstrom": [10.5, 10.5, 27.0], "elements": "O O O O O Si Si O O O O O O O Si O O Si O O O Si Si Si Si O O Si O O O Si O Si O O O O O O O Si O O O Si O Si O O Si Si O O Si O Si O O Si Si O O O Si O Si O O Si O Si O O O O Hf Hf O Hf Hf O O O O O O O O Hf O O Hf Hf O Hf O Hf Hf O O O Hf O Hf Hf O Hf O Hf O O O O Hf O Hf Hf O Hf O Hf O Hf O O O O O O O O O O O O O O O Hf Hf Hf O O In O O In In O O O In O", "tags": "0001000011000001111000010111010011111001001001101011111011010011100111102112122122111112222121222111112112221121221212221112111222121122212121121111111111", "positions_angstrom": [[8.595, 2.858, 5.017], [7.49, 2.323, 7.327], [4.572, 2.184, 7.611], [5.516, 7.156, 11.703], [8.938, 7.068, 8.268], [7.246, 3.088, 5.918], [4.482, 1.883, 6.022], [7.182, 4.684, 6.2], [7.626, 3.508, 11.595], [3.528, 1.123, 9.491], [0.291, 10.341, 7.681], [3.583, 8.041, 5.565], [9.866, 8.601, 5.975], [5.073, 6.066, 6.129], [10.054, 2.414, 5.619], [3.354, 2.683, 13.928], [1.877, 5.224, 12.331], [4.168, 2.631, 9.137], [3.46, 4.138, 9.362], [5.875, 2.416, 5.338], [7.478, 7.368, 6.166], [3.532, 6.531, 6.169], [8.811, 2.454, 8.249], [5.786, 8.563, 10.892], [6.568, 6.095, 6.703], [8.778, 3.739, 9.21], [2.176, 9.622, 10.242], [3.109, 1.081, 13.89], [2.935, 6.519, 7.689], [4.318, 6.244, 13.805], [10.207, 0.818, 5.281], [3.209, 9.513, 6.152], [7.504, 2.827, 14.805], [9.968, 8.632, 11.479], [0.502, 9.652, 12.199], [2.536, 0.727, 12.409], [9.02, 1.154, 9.182], [2.65, 5.409, 5.355], [6.499, 6.269, 8.324], [5.465, 2.815, 10.147], [4.184, 0.282, 5.777], [2.167, 3.931, 5.896], [1.292, 5.686, 9.716], [8.343, 9.506, 7.794], [10.048, 2.59, 7.229], [7.648, 6.887, 9.286], [4.99, 4.716, 16.193], [9.527, 10.202, 8.691], [7.978, 5.862, 10.477], [0.786, 3.398, 5.193], [5.681, 6.021, 12.862], [2.078, 9.762, 11.863], [9.738, 9.265, 9.992], [4.682, 9.123, 9.841], [0.756, 5.693, 11.269], [2.064, 4.099, 7.53], [3.416, 9.98, 9.265], [2.95, 8.595, 12.544], [1.741, 9.798, 5.557], [8.618, 4.397, 10.662], [8.673, 8.107, 6.999], [3.147, 9.31, 7.755], [0.216, 7.187, 11.397], [5.983, 9.739, 11.968], [5.965, 0.327, 13.165], [3.262, 2.797, 5.491], [2.335, 5.307, 8.601], [7.09, 8.232, 9.976], [5.846, 1.832, 12.549], [6.022, 3.14, 11.632], [8.708, 8.435, 12.454], [0.245, 10.005, 6.091], [3.935, 2.924, 21.917], [5.116, 1.451, 16.242], [5.293, 4.47, 12.324], [1.493, 2.923, 21.977], [0.853, 9.864, 16.254], [2.643, 4.672, 21.552], [9.143, 8.172, 19.963], [6.236, 3.07, 16.408], [0.054, 6.422, 20.453], [9.184, 9.928, 21.913], [1.934, 4.843, 15.393], [5.034, 6.564, 18.291], [10.095, 8.157, 16.416], [5.034, 2.928, 18.334], [10.035, 4.602, 11.411], [9.183, 2.927, 21.915], [6.742, 2.925, 21.97], [2.642, 1.172, 21.55], [6.422, 1.175, 20.152], [7.793, 10.066, 17.776], [7.889, 4.674, 21.544], [3.034, 4.624, 13.794], [1.493, 9.921, 21.976], [0.056, 2.924, 20.447], [9.145, 1.181, 19.959], [0.769, 3.009, 16.319], [3.944, 1.129, 17.766], [10.346, 9.918, 18.26], [10.215, 2.976, 14.41], [10.206, 1.232, 16.374], [2.642, 8.171, 21.553], [7.771, 2.794, 17.744], [0.82, 6.462, 16.389], [5.304, 6.425, 20.443], [6.418, 4.675, 20.153], [7.889, 8.174, 21.545], [4.92, 9.873, 18.361], [6.225, 6.482, 16.624], [3.895, 1.175, 19.965], [10.157, 4.688, 16.414], [6.742, 6.425, 21.968], [3.935, 9.927, 21.922], [8.698, 8.299, 17.878], [3.894, 8.178, 19.966], [3.685, 8.253, 17.825], [7.892, 1.175, 21.542], [1.171, 1.174, 20.161], [0.058, 9.922, 20.446], [10.257, 6.374, 18.261], [8.827, 4.764, 17.929], [9.849, 6.437, 14.518], [5.305, 2.924, 20.444], [7.656, 6.534, 18.174], [7.024, 6.044, 13.749], [2.526, 2.759, 17.304], [1.169, 4.675, 20.166], [1.495, 6.422, 21.983], [3.938, 6.425, 21.919], [7.533, 4.926, 16.306], [6.743, 9.925, 21.971], [7.543, 7.923, 15.989], [4.718, 7.932, 16.1], [9.14, 4.68, 19.96], [3.891, 4.678, 19.963], [9.184, 6.424, 21.924], [10.319, 2.988, 18.276], [1.17, 8.169, 20.164], [8.941, 1.126, 17.972], [5.304, 9.925, 20.447], [8.839, 8.172, 14.448], [2.546, 9.989, 17.489], [6.42, 8.176, 20.154], [3.648, 8.309, 14.385], [2.454, 6.453, 17.636], [9.881, 9.892, 14.682], [8.722, 4.617, 14.478], [3.609, 4.631, 17.819], [7.277, 0.069, 14.046], [1.917, 8.141, 15.583], [2.1, 0.624, 15.072], [8.95, 1.281, 14.427], [4.503, 0.109, 13.972]]}, "structure_after_r2SCAN": {"cell_angstrom": [10.5, 10.5, 27.0], "elements": "O O O O O Si Si O O O O O O O Si O O Si O O O Si Si Si Si O O Si O O O Si O Si O O O O O O O Si O O O Si O Si O O Si Si O O Si O Si O O Si Si O O O Si O Si O O Si O Si O O O O Hf Hf O Hf Hf O O O O O O O O Hf O O Hf Hf O Hf O Hf Hf O O O Hf O Hf Hf O Hf O Hf O O O O Hf O Hf Hf O Hf O Hf O Hf O O O O O O O O O O O O O O O Hf Hf Hf O O In O O In In O O O In O", "tags": "0001000011000001111000010111010011111001001001101011111011010011100111102112122122111112222121222111112112221121221212221112111222121122212121121111111111", "positions_angstrom": [[8.595, 2.858, 5.017], [7.49, 2.323, 7.327], [4.572, 2.184, 7.611], [5.341, 7.135, 11.395], [8.938, 7.068, 8.268], [7.246, 3.088, 5.918], [4.482, 1.883, 6.022], [7.182, 4.684, 6.2], [7.614, 3.549, 11.574], [3.477, 1.216, 9.478], [0.291, 10.341, 7.681], [3.583, 8.041, 5.565], [9.866, 8.601, 5.975], [5.073, 6.066, 6.129], [10.054, 2.414, 5.619], [3.255, 2.892, 13.81], [1.868, 5.328, 12.376], [4.165, 2.686, 9.11], [3.465, 4.183, 9.349], [5.875, 2.416, 5.338], [7.478, 7.368, 6.166], [3.532, 6.531, 6.169], [8.811, 2.454, 8.249], [5.719, 8.605, 10.793], [6.568, 6.095, 6.703], [8.768, 3.752, 9.193], [2.09, 9.753, 10.128], [2.985, 1.294, 13.768], [2.935, 6.519, 7.689], [4.246, 6.449, 13.631], [10.207, 0.818, 5.281], [3.209, 9.513, 6.152], [7.188, 3.08, 14.675], [9.956, 8.659, 11.445], [0.479, 9.684, 12.162], [2.411, 0.898, 12.293], [9.018, 1.154, 9.185], [2.65, 5.409, 5.355], [6.499, 6.269, 8.324], [5.5, 2.88, 10.053], [4.184, 0.282, 5.777], [2.167, 3.931, 5.896], [1.307, 5.711, 9.726], [8.343, 9.506, 7.794], [10.048, 2.59, 7.229], [7.636, 6.917, 9.28], [4.521, 4.987, 15.879], [9.527, 10.202, 8.691], [7.978, 5.895, 10.469], [0.786, 3.398, 5.193], [5.54, 6.112, 12.637], [2.01, 9.916, 11.738], [9.773, 9.241, 9.945], [4.676, 9.288, 9.776], [0.756, 5.723, 11.276], [2.064, 4.099, 7.53], [3.377, 10.08, 9.211], [2.961, 8.768, 12.333], [1.741, 9.798, 5.557], [8.623, 4.43, 10.637], [8.673, 8.107, 6.999], [3.147, 9.31, 7.755], [0.151, 7.195, 11.42], [5.87, 9.654, 12.013], [5.817, 0.375, 13.076], [3.262, 2.797, 5.491], [2.335, 5.307, 8.601], [7.064, 8.284, 9.926], [5.794, 1.852, 12.399], [6.0, 3.206, 11.552], [8.618, 8.605, 12.317], [0.245, 10.005, 6.091], [3.549, 3.31, 21.723], [4.768, 1.769, 16.067], [5.244, 4.523, 12.214], [1.108, 3.309, 21.784], [0.582, 10.245, 16.06], [2.257, 5.058, 21.358], [8.757, 8.558, 19.769], [5.881, 3.381, 16.219], [-0.332, 6.808, 20.259], [8.798, 10.313, 21.719], [1.628, 5.123, 15.332], [4.665, 6.88, 18.1], [9.778, 8.597, 16.232], [4.678, 3.311, 18.126], [10.044, 4.617, 11.378], [8.797, 3.313, 21.722], [6.356, 3.31, 21.776], [2.256, 1.558, 21.357], [6.037, 1.561, 19.958], [7.46, 10.43, 17.526], [7.503, 5.06, 21.35], [2.985, 4.834, 13.932], [1.107, 10.307, 21.782], [-0.33, 3.31, 20.253], [8.76, 1.567, 19.766], [0.41, 3.41, 16.192], [3.583, 1.477, 17.582], [9.98, 10.306, 18.101], [9.898, 3.358, 14.267], [9.93, 1.592, 16.205], [2.256, 8.557, 21.359], [7.418, 3.156, 17.575], [0.437, 6.844, 16.193], [4.918, 6.811, 20.249], [6.032, 5.061, 19.96], [7.504, 8.559, 21.351], [4.57, 10.235, 18.169], [5.886, 6.837, 16.449], [3.509, 1.561, 19.772], [9.759, 5.069, 16.245], [6.356, 6.811, 21.775], [3.55, 10.313, 21.729], [8.356, 8.661, 17.687], [3.508, 8.564, 19.772], [3.324, 8.608, 17.651], [7.506, 1.561, 21.349], [0.785, 1.559, 19.968], [-0.328, 10.308, 20.252], [9.864, 6.787, 18.052], [8.425, 5.122, 17.746], [9.576, 6.834, 14.429], [4.919, 3.31, 20.25], [7.28, 6.893, 17.996], [6.913, 6.226, 13.456], [2.16, 3.076, 17.15], [0.783, 5.061, 19.972], [1.109, 6.808, 21.79], [3.552, 6.811, 21.726], [7.113, 5.247, 16.115], [6.357, 10.311, 21.777], [7.231, 8.217, 15.803], [4.406, 8.26, 15.953], [8.754, 5.066, 19.767], [3.505, 5.064, 19.769], [8.798, 6.81, 21.731], [9.953, 3.38, 18.096], [0.785, 8.555, 19.97], [8.606, 1.478, 17.774], [4.918, 10.311, 20.254], [8.578, 8.623, 14.306], [2.186, 10.325, 17.374], [6.034, 8.561, 19.96], [3.396, 8.508, 14.223], [2.092, 6.832, 17.462], [9.696, 10.303, 14.442], [8.442, 4.969, 14.298], [3.222, 4.994, 17.62], [7.138, 0.156, 13.977], [1.621, 8.474, 15.394], [1.949, 0.877, 14.936], [8.672, 1.638, 14.234], [4.348, 0.285, 13.864]]}, "run_times": ["melt and quench of 2 cells with the learned potential PET-MAD, 64 runs (154 atoms): 1,990 to 5,156 s each on 4 vCPUs (AMD EPYC, Intel Xeon).", "r²SCAN relaxation, 127 runs (154 atoms): 94 to 569 s each on 16 vCPUs (AMD EPYC, Intel Xeon).", "HSE06 single point, 4 runs (154 atoms): 332 to 412 s each on 16 vCPUs (AMD EPYC)."]}